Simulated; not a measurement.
{"formula": "YAu3", "space_group": "Pmmn", "property": "relaxed structure and ground state", "method": {"name": "r²SCAN+D4", "program": "dft", "in_general": "The crystal is relaxed with density functional theory in a plane-wave PAW code, using r²SCAN+D4, with spin. That is r²SCAN, a meta-GGA functional, with the D4 correction for dispersion forces. DFT starts from a learned potential's guess (PET-MAD or PET-OMat) where that lies near the starting structure, and from the starting structure too where the guess goes far. A few collinear magnetic orders are tried wherever a moment survives, and the relaxation keeps the starting symmetry unless such an order lowers it. All this is at 0 K, for perfectly ordered crystals, without zero-point energy, spin–orbit coupling or a Hubbard U. D4 adds an attraction between pairs of atoms, whose strength goes by their elements, their numbers of neighbours and their estimated charges, and a term for triples. For many elements the pairs' strength can change abruptly with the number of neighbours, which put steps of up to 40 meV per atom in the energies of their measured crystals as we scaled the cells. Such steps turned up with Be, Na, Mg, K, Ca, Cr, Mn, Fe, Co, Ni, Rb, Sr, Tc, Ru, Pd, In, Sn, Cs, Ba, Eu, Re, Os, Tl and Pb, though seldom with some of them. Smaller ones, of up to about 7 meV per atom, also turned up with some of the other elements, most often Mo and W."}, "values": {"volume_Å3_per_atom": 19.6, "density_g_per_cm3": 14.4, "formation_energy_eV_per_atom": -0.758, "band_gap_eV": 0.0, "magnetic_order": "none"}, "structure": {"origin_choice": 2, "cell": {"a": 4.997, "b": 6.153, "c": 5.099}, "sites": [["Y", "2a", 0.25, 0.25, 0.1562], ["Au", "2b", 0.25, 0.75, 0.1687], ["Au", "4e", 0.25, 0.5075, 0.6611]], "relaxed_in": "r²SCAN+D4", "starting_structure": "a calculated one from the Materials Project", "before_relaxation": {"space_group": "Pmmn", "origin_choice": 2, "cell": {"a": 5, "b": 6.228, "c": 5.103}, "sites": [["Y", "2a", 0.25, 0.25, 0.1555], ["Au", "2b", 0.25, 0.75, 0.1691], ["Au", "4e", 0.25, 0.5077, 0.6614]]}}, "notes_on_the_results": {"notes": ["Relaxed YAu₃: space group Pmmn, 8 atoms in the primitive cell, 19.60 Å³ per atom, 14.40 g/cm³", "Neighbours: Y has 12 Au at 2.98 to 3.08 Å [anticuboctahedron]. Au1 has 8 Au (2 at 2.92, 2 at 2.99 and 4 at 3.08 Å) and 4 Y (2 at 3.00 and 2 at 3.08 Å) [anticuboctahedron]. Au2 has 8 Au at 2.92 to 3.17 Å and 4 Y (1 at 2.98, 1 at 3.02 and 2 at 3.06 Å) [anticuboctahedron].", "Formation energy: −0.758 eV per atom, from hcp Y (space group P6_3/mmc, ferromagnetic in r²SCAN+D4, unlike the real metal; the moments lower it by about 40 meV per atom) and fcc Au (space group Fm-3m).", "Magnetism: no moments. No lower state came from starting with parallel spins.", "Band gap (r²SCAN+D4): none, so it is a metal. The density of states at the Fermi level, averaged over about 0.1 eV, is 0.32 per eV per atom."]}, "run_times": {"this_calculation": ["r²SCAN+D4 single point, 5 runs (8 atoms): from 5 s (200 k-points, light settings) to 35 s (588 k-points) on 4 vCPUs (AMD EPYC), summing to 82 s.", "r²SCAN+D4 relaxation, 2 runs (8 atoms): 11 s (588 k-points, 4 steps) and 14 s (240 k-points, 6 steps) on 16 vCPUs.", "r²SCAN+D4 single point with band energies (8 atoms, 300 k-points, bands at 255 k-points): 8 s on 16 vCPUs (AMD EPYC).", "Together these used 14 vCPU-minutes."]}}